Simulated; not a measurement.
{"formula": "ScVN2", "space_group": "P6_3/mmc", "property": "electric field gradients and quadrupole couplings", "method": {"name": "r²SCAN", "program": "dft", "known_error": "In our tests on 74 crystals, 83 quadrupole couplings of various elements lay typically 10% from the measured ones, and within 25% four times in five, though small ones can be far off."}, "notes": ["The gradients are for atoms at rest. Vzz is the tensor's principal value of largest size. A coupling is the size of eQVzz/h, for the isotope's tabulated quadrupole moment Q (Stone, IAEA, INDC(NDS)-0833, 2021)."], "caution": "The crystal's structure or ground state is in some doubt; see the notes after the results.", "values": {"sites": {"Sc": {"Vzz_1e21_V_per_m2": -0.76, "asymmetry": 0.0, "isotope": "45Sc", "quadrupole_coupling_size_MHz": 4.07, "highest_NQR_line_MHz": 0.871}, "V": {"Vzz_1e21_V_per_m2": -1.45, "asymmetry": 0.0, "Vzz_axis": "along c", "isotope": "51V", "quadrupole_coupling_size_MHz": 1.83, "highest_NQR_line_MHz": 0.392}, "N": {"Vzz_1e21_V_per_m2": -0.89, "asymmetry": 0.0, "isotope": "14N", "quadrupole_coupling_size_MHz": 0.439, "highest_NQR_line_MHz": 0.329}}}, "structure": {"cell": {"a": 2.96, "c": 10.203}, "sites": [["Sc", "2a", 0, 0, 0], ["V", "2c", "1/3", "2/3", 0.25], ["N", "4f", "1/3", "2/3", 0.6305]], "relaxed_in": "r²SCAN", "starting_structure": "a guess, made by putting other elements into another crystal's structure, and relaxing or resizing it with learned potentials"}, "ground_state": {"method": "r²SCAN", "program": "dft", "energy_above_hull_meV_per_atom": 70, "magnetic_order": "none"}, "notes_on_the_results": {"notes": ["By Löwdin's projections, V's d orbitals hold 3.69 electrons, and dxy + dx²−y² − (dxz + dyz)/2 − dz² is −0.02, with z along the axis of Vzz. These counts move charge from anions to cations, so they compare only between sites with like neighbours, and to about 0.03 electron. A positive imbalance makes Vzz more positive, but uneven p orbitals, which aren't counted, often outweigh it.", "The remaining notes are on the crystal's structure and ground state.", "In r²SCAN, a gap as narrow as this crystal's is often half the real one, or less."]}, "run_times": {"this_property": ["r²SCAN single point with electric field gradients (8 atoms, 6,272 k-points): 10 s on 16 vCPUs (AMD EPYC).", "r²SCAN single point with electric field gradients (8 atoms, 3,087 k-points): 9 s on 4 vCPUs (AMD EPYC).", "r²SCAN single point (8 atoms, 1,445 k-points): 10 s on 4 vCPUs (AMD EPYC).", "Together these used 3.9 vCPU-minutes."]}}